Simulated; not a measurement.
{"formula": "Ba3SrZn2", "space_group": "P4mm", "property": "electric field gradients and quadrupole couplings", "method": {"name": "r²SCAN+rVV10", "program": "dft", "known_error": "These runs use the DFT code's usual PAW data, as the ground state did."}, "notes": ["The gradients are for atoms at rest. Vzz is the tensor's principal value of largest size. A coupling is the size of eQVzz/h, for the isotope's tabulated quadrupole moment Q (Stone, IAEA, INDC(NDS)-0833, 2021). A site's number counts its element's sites in the structure's order.", "The gradients are those of the magnetic state, whose order, uneven filling of the orbitals or slight distortion can give a site a gradient or an asymmetry that the structure's symmetry forbids. Where it makes a site's atoms differ, the largest is given. An NQR line leaves out the hyperfine field of that order, which would split it."], "caution": "Some of these results are doubtful; see the notes after them.", "values": {"sites": {"Ba1": {"Vzz_1e21_V_per_m2": -0.63, "asymmetry": 0.0, "isotope": "137Ba", "quadrupole_coupling_size_MHz": 3.58, "highest_NQR_line_MHz": 1.79}, "Ba2": {"Vzz_1e21_V_per_m2": 1.13, "asymmetry": 0.0, "isotope": "137Ba", "quadrupole_coupling_size_MHz": 6.46, "highest_NQR_line_MHz": 3.23}, "Ba3": {"Vzz_1e21_V_per_m2": -1.52, "asymmetry": 0.0, "isotope": "137Ba", "quadrupole_coupling_size_MHz": 8.65, "highest_NQR_line_MHz": 4.32}, "Sr": {"Vzz_1e21_V_per_m2": 1.84, "asymmetry": 0.0, "isotope": "87Sr", "quadrupole_coupling_size_MHz": 13.5, "highest_NQR_line_MHz": 2.26}, "Zn1": {"Vzz_1e21_V_per_m2": 1.01, "asymmetry": 0.0, "Vzz_axis": "along c", "isotope": "67Zn", "quadrupole_coupling_size_MHz": 2.97, "highest_NQR_line_MHz": 0.892}, "Zn2": {"Vzz_1e21_V_per_m2": 0.85, "asymmetry": 0.0, "Vzz_axis": "along c", "isotope": "67Zn", "quadrupole_coupling_size_MHz": 2.5, "highest_NQR_line_MHz": 0.749}}}, "structure": {"cell": {"a": 4.066, "c": 14.908}, "sites": [["Ba", "1a", 0, 0, 0], ["Ba", "1a", 0, 0, 0.256], ["Ba", "1b", 0.5, 0.5, 0.5094], ["Sr", "1b", 0.5, 0.5, 0.7606], ["Zn", "1a", 0, 0, 0.6419], ["Zn", "1b", 0.5, 0.5, 0.1293]], "relaxed_in": "r²SCAN+rVV10", "starting_structure": "a calculated one from the Open Quantum Materials Database"}, "ground_state": {"method": "r²SCAN+rVV10", "program": "dft", "energy_above_hull_meV_per_atom": 3, "magnetic_order": "antiferromagnetic", "kind_of_order_is_decided_in_this_method": false}, "notes_on_the_results": {"notes": ["At Zn1, a coarser mesh of k-points changes the gradient by 16%.", "At Zn2, a coarser mesh of k-points changes the gradient by 23%.", "At Ba1, Ba2, Ba3 and Sr, a coarser mesh of k-points may change the gradient by up to a quarter, or by 0.04 × 10²¹ V/m² where it is small.", "The remaining notes are on the crystal's structure and ground state.", "The magnetic order is undecided, since the lowest states are too close to rank with confidence. Only some starts reach its moments, and DFT often gives such a metal moments that the real one lacks, so this one's may not be real."]}, "run_times": {"this_property": ["r²SCAN+rVV10 single point with electric field gradients (12 atoms, 484 k-points, spin-polarised): 97 s on 16 vCPUs (Intel Xeon).", "r²SCAN+rVV10 single point with electric field gradients on a coarser k-mesh as a check (12 atoms, 196 k-points, spin-polarised): 3.2 min on 4 vCPUs (Intel Xeon).", "Together these used 39 vCPU-minutes."]}}